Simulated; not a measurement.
{"formula": "NaCoF6", "space_group": "R-3m", "property": "relaxed structure and formation energy", "method": {"name": "r²SCAN+U (U = 2.3 eV on Co)", "program": "dft", "known_error": "On oxides and halides with a U in our tests, it missed measured formation enthalpies by 0.03 eV per atom and volumes by 1% on average. Its competing phases and elements may have used any of our builds. Put on one zero, their energies agreed within 0.13 meV per atom in nine of ten, but about one magnetic run in fifty ended in another state."}, "notes": ["A learned potential took the relaxation's first steps, and DFT finished it. No distortion of lower symmetry was looked for, except any that an order of spins or orbitals brings, so the crystal may be unstable against one.", "The hull is built from a list of measured and predicted phases of these elements, in the same method. Most of those were relaxed by a learned potential and then loosely by DFT, which in a few left the potential's cell as it was.", "The energies of the metals with a U, and of O₂, F₂ and Cl₂, each have a shift that is fitted to measured formation enthalpies.", "In our tests on fluorides of Cr and Co, the method favoured the metal's higher valence by about 0.2 eV per metal atom, which bears on the energy above the hull.", "The formation energy is relative to bcc Na, Co's fitted energy and F₂'s fitted energy.", "Its gap is called direct or indirect in the zone of the magnetic cell, which is twice as large as the crystal's primitive cell and folds its bands.", "In our tests on five chlorides and bromides, the gap in r²SCAN with a U was up to 1.5 eV too narrow. We have tested no fluoride, whose gap may be several eV too narrow.", "r²SCAN+U can choose the wrong magnetic order, or give one to a crystal that really has none."], "caution": "Some of these results are doubtful; see the notes after them.", "structure": {"cell": {"a": 7.142, "c": 6.474}, "sites": [["Na", "3a", 0, 0, 0], ["Co", "3b", 0, 0, 0.5], ["F", "18h", 0.1143, 0.8857, 0.659]], "relaxed_in": "r²SCAN+U (U = 2.3 eV on Co)", "before_relaxation": {"source": "a calculated one, made by putting other elements into a structure from the Materials Project or the Crystallography Open Database and relaxing it with the learned potential PET-OMat", "space_group": "R-3m", "cell": {"a": 7.232, "c": 6.686}, "sites": [["Na", "3a", 0, 0, 0], ["Co", "3b", 0, 0, 0.5], ["F", "18h", 0.1137, 0.8863, 0.6564]]}}, "values": {"formation_energy_eV_per_atom": -1.869, "energy_above_hull_meV_per_atom": 19, "band_gap_eV": 1.29, "gap_is_direct": false, "least_direct_gap_eV": 1.32, "density_g_per_cm3": 3.41, "volume_Å3_per_atom": 11.91, "magnetic_order": "antiferromagnetic", "kind_of_order_is_decided_in_this_method": true, "net_moment_μB_per_formula_unit": 0.0, "dimensions_of_bonding": 3, "is_polar": false, "nearest_neighbours_Å": {"Co–F": 1.75, "Na–F": 2.62}, "neighbours": {"Na": "12 F (6 at 2.62 and 6 at 2.71 Å)", "Co": "6 F at 1.75 Å [CoF₆ octahedron]", "F": "1 Co at 1.75 Å and 2 Na at 2.62 and 2.71 Å"}, "shortest_distances_of_other_pairs_Å": {"Na–Co": 3.24}, "lowest_mixture_of_other_formulas": [{"formula": "Na2CoF6", "space_group": "P2_1/c", "share_of_atoms": 0.562, "formation_energy_eV_per_atom": -2.409, "structure_is_from": "our own calculations"}, {"formula": "CoF3", "space_group": "C2/c", "share_of_atoms": 0.25, "formation_energy_eV_per_atom": -2.131}, {"formula": "F2", "share_of_atoms": 0.188}], "energy_above_that_mixture_meV_per_atom": 19}, "notes_on_the_results": {"notes": ["Through its 12 F, Na shares faces with 2 Co, edges with 6 Na, and corners with 6 Co. Through its 6 F, Co shares faces with 2 Na, and corners with 6 Na.", "Another structure of this formula, one from OQMD in space group P-1, lies 15 meV per atom below the crystal. That structure has a formation energy of −1.884 eV per atom and 12.8 Å³ per atom, and is listed with 8 atoms in its primitive cell. On its own mesh of k-points, that structure's gap is 1.2 eV in r²SCAN+U (a full calculation may find another magnetic order, and a gap that differs by about 1 eV).", "Occupations of the d shells' natural orbitals, out of 1 for each spin, with U = 2.3 eV on Co: Co, majority 1.00, 0.99 × 2, 0.58 × 2 and minority 1.00, 0.48 × 2, 0.31 × 2.", "The electrons with a U may settle in several states, and this is the lowest that a search found in this cell."]}, "run_times": {"relaxation_and_ground_state": ["r²SCAN+U single point, 26 runs: from 3 s (8 atoms, 100 k-points, spin-polarised, light settings) to 33 s (8 atoms, 500 k-points, spin-polarised, light settings) on 4 vCPUs, summing to 5.4 min.", "r²SCAN+U single point, 2 runs (16 atoms, spin-polarised, light settings): 15 s (216 k-points) and 15 s (250 k-points) on 16 vCPUs (Intel Xeon).", "r²SCAN+U search for the lowest filling of the orbitals, 3 runs (3×3×3 k-mesh, spin-polarised, light settings): from 9 s (16 atoms) to 66 s (8 atoms) on 4 vCPUs (Intel Xeon), summing to 98 s.", "r²SCAN+U relaxation, 3 runs (spin-polarised): from 14 s (8 atoms, 100 k-points, 7 steps) to 75 s (16 atoms, 243 k-points, 5 steps) on 4 vCPUs (Intel Xeon), summing to 1.7 min.", "r²SCAN+U relaxation (8 atoms, 448 k-points, spin-polarised, 2 steps): 6 s on 16 vCPUs (AMD EPYC 9R45).", "r²SCAN+U single point with band energies (16 atoms, 243 k-points, bands at 61 k-points, spin-polarised): 12 s on 16 vCPUs (AMD EPYC).", "r²SCAN+U single point with band energies (16 atoms, 243 k-points, bands at 19 k-points, spin-polarised): 35 s on 4 vCPUs (Intel Xeon Platinum 8259CL).", "Together these used 50 vCPU-minutes."]}}